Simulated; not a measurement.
{"film": "borophosphosilicate glass with three B and two P to 14 Si", "gas": "HCl", "bond": "Si–O", "reaction": "Si–O + HCl → Si–Cl + H–O", "method": "Plane-wave PAW DFT in VASP 6.6.1, at Γ, in fixed periodic cells with one molecule and no spin. The learned potential PET-MAD, with D3(BJ), proposed paths from each bond's roomiest sides, chose the bonds that DFT repeats, and chose the optimiser's steps. r²SCAN+rVV10 converged every minimum and saddle on its own forces at 400 eV, and relaxed down both sides of each saddle. Vibrations, and the energies that an outcome or a doubt quotes, are also at those settings. The other energies are single points at those structures, at 600 eV and with harder PAW datasets for most non-metals, in r²SCAN+rVV10, r²SCAN, rev-vdW-DF2 and PBE0-D3(BJ), of which the last three may prefer other structures. The top and the products were also tried as a triplet and with opposed spins, in r²SCAN+rVV10.", "cells": "The film is modelled by 5 periodic cells, with no surface, which were chosen from 12 for a low energy and a wide gap. Each was built from chosen groups, with no dangling bond, by Wooten, Winer and Weaire's bond switching on our own rough springs, at a chosen 2.18 g/cm³, so its chemistry is assumed, and a deposited film has more defects. The learned potential PET-MAD-S 1.6 then relaxed each, with or without a brief anneal, and kept whichever of 40 or more local disturbances lowered it, and r²SCAN+rVV10 relaxed it to zero stress. This record uses 3 of them, with their atoms relaxed again in VASP.", "atoms_in_a_cell": {"Si": 28, "B": 6, "P": 4, "O": 75}, "check_against_measurements": "These reactions missed our check against the literature, which is thin, and covers only H₂O and H₂ at Si–O, Ge–O, Si–Si and Si–N. With zero-point energies, r²SCAN+rVV10's lowest energies of reaction were 0.5 to 1.6 eV under four measured enthalpies, in silica, a sodium silicate and amorphous silicon, with one sign right. That mean error of 1.1 eV, or 530% of their size, misses both our first mark of 35% and the looser 0.3 eV that replaced it. Looking afterwards, we found each measured value between our lowest and typical ones, so these quickly made cells' most strained bonds are probably weaker than those that such measurements see. Only two of three measured orders were right, as H₂ came out harder to free from silicon than from its nitride. Two barriers met their mark of 25% on average, which says little: H₂'s release from silicon was 36% too high, and SiO₂'s typical barrier for H₂O matched a value that a model only extrapolates from the growth of cracks.", "known_errors": "In 14 such reactions of small molecules, all four functionals put the top too low against CCSD(T), by 0.16 to 0.23 eV on average (12 to 18%). So their agreement doesn't bound the error, and a rate may be 10³ to 10⁴ times too high at 25 °C, though tunnelling would raise the true one. Their energies of reaction were 0.03 to 0.05 eV off (4 to 8%). At 26 bonds in films, none of them a sulphide or selenide, our second DFT code agreed in r²SCAN+rVV10 to about 0.01 eV (1 to 2%). So did a 2×2×2 mesh, but for In₂O₃ and silicon's Si–Si, where it was 0.05 to 0.08 eV higher (3 to 13%). The search can miss the molecule's lowest pose near a bond, which leaves a barrier too low. The rest is by the learned potential. In a cell twice as wide, tops moved by 0.05 eV on average (3%) and products by 0.08 eV (13%), mostly down. The choice of random bonds leaves a typical value unsure by about 0.2 eV (11% of a top, and 27% of an energy of reaction), and a lowest value depends on these cells' few most strained bonds. In eight cases of silicon's compounds with no metal, a search with twice the effort moved no lowest or median top or energy of reaction by over 0.07 eV (7% of their mean size).", "definitions": "The molecule H–Y splits across one of the film's bonds M–X, to give M–Y and X–H. Here M is Si, X is O, and Y is the molecule's Cl. Energies over the free gas include the strain of making room in a cell of fixed volume, which a surface would spare, and which can outweigh the bonds' own energies in a dense film or for a large molecule. The molecule reacts alone, inside the film. A second molecule, a surface, a charge or a radical can lower the barrier greatly. Other reactions, as where H goes to an atom that isn't bonded to M, weren't searched, and may be easier or end lower. These products too may lie lower once they have moved further apart. The top is the path's highest saddle, and the barrier counts from the lowest minimum found before it, which is usually the intact molecule near the bond or bound to M. Its way through the film to that minimum isn't included, and may be the slower step. The potential also proposed other forms of the molecule and of the products near the path's two ends, and the ways between those and the path weren't followed. The energy of reaction is that of the products' lowest form found. Where the film relaxed lower once the gas was taken away, energies count from that. Rates are for one bond, by harmonic transition-state theory, with no tunnelling or back reaction. Only the molecule, M, X and X's own H vibrate, none more softly than 60 cm⁻¹. A prefactor goes with the barrier as given, and so holds the zero-point term. The rate at 1 bar is the rate once there times the chance that a molecule is there, in equilibrium with an ideal gas, and free energies have each gas at 1 bar. The film needn't last at these temperatures.", "search": "The cells have 336 such bonds. The potential searched 24 at random, and 24 more whose tops or products were their cell's lowest in a quicker look at the rest. At the random ones it found a saddle at 20 and products that didn't last at 4. Those counts aren't DFT's.", "summary_eV": {"the lowest top over the free gas": {"r²SCAN+rVV10": 0.74, "r²SCAN": 1.03, "rev-vdW-DF2": 0.71, "PBE0-D3(BJ)": 0.82, "note": "The path's stretches weren't all joined by saddles' own descents, so it may have a further hump."}, "the barrier at the bond with the lowest top": {"r²SCAN+rVV10": 1.33, "r²SCAN": 1.36, "rev-vdW-DF2": 1.21, "PBE0-D3(BJ)": 1.37, "note": "The path's stretches weren't all joined by saddles' own descents, so it may have a further hump."}, "the lowest energy of reaction": {"r²SCAN+rVV10": -0.3, "r²SCAN": -0.01, "rev-vdW-DF2": -0.14, "PBE0-D3(BJ)": -0.27}, "a typical top over the free gas": {"r²SCAN+rVV10": 1.53, "r²SCAN": 1.84, "rev-vdW-DF2": 1.59, "PBE0-D3(BJ)": 1.59, "note": "It's over 3 bonds. M and X stay bonded at 1 of them."}, "a typical barrier": {"r²SCAN+rVV10": 1.96, "r²SCAN": 1.98, "rev-vdW-DF2": 1.91, "PBE0-D3(BJ)": 1.97, "note": "It's over 3 bonds. M and X stay bonded at 1 of them."}, "a typical energy of reaction": {"r²SCAN+rVV10": 1.09, "r²SCAN": 1.41, "rev-vdW-DF2": 1.14, "PBE0-D3(BJ)": 1.15, "note": "It's over 3 bonds. M and X stay bonded at 1 of them."}}, "methods_agree_on": {"the sign of the lowest energy of reaction": true, "the sign of a typical energy of reaction": true, "the order of the bonds' tops": true, "the order of their energies of reaction": true}, "bonds": [{"cell": 2, "atoms_M_and_X": [14, 97], "chosen_for": "a low top", "outcome": "The path has one saddle. The barrier counts from another minimum of the molecule's, which lies 0.22 eV under the path's start. With the rest of the film held, the reacting atoms have no unstable vibration at the top, so their softest stands in for it, and any rate is rougher.", "over_the_free_gas_and_the_bare_film_eV": {"before the top": {"r²SCAN+rVV10": -0.59, "r²SCAN": -0.33, "rev-vdW-DF2": -0.5, "PBE0-D3(BJ)": -0.55}, "top": {"r²SCAN+rVV10": 0.74, "r²SCAN": 1.03, "rev-vdW-DF2": 0.71, "PBE0-D3(BJ)": 0.82}, "products": {"r²SCAN+rVV10": 0.51, "r²SCAN": 0.79, "rev-vdW-DF2": 0.6, "PBE0-D3(BJ)": 0.55}}, "barrier_eV": {"r²SCAN+rVV10": 1.33, "r²SCAN": 1.36, "rev-vdW-DF2": 1.21, "PBE0-D3(BJ)": 1.37}, "r²SCAN+rVV10": {"zero-point_energies_to_add_eV": {"before the top": 0.06, "top": 0.1, "products": 0.14}, "bare_film": {"M's_neighbours_Å": "O 1.60, O 1.61, O 1.62, O 1.65", "X's_neighbours_Å": "Si 1.62, Si 1.62", "angles_at_X_from_M_degrees": [137], "distances_Å": {"M–X": 1.62}, "Bader_charges": {"M": 3.27, "X": -1.63}, "gap_at_Γ_eV": {"r²SCAN+rVV10": 5.71, "PBE0-D3(BJ)": 7.73}}, "before the top": {"distances_Å": {"M–X": 1.62, "M–Y": 4.33, "Y–H": 1.33, "X–H": 4.06}, "Bader_charges": {"M": 3.27, "X": -1.63, "Y": -0.44, "H": 0.41}, "Y's_neighbours_Å": "H 1.33", "gap_at_Γ_eV": {"r²SCAN+rVV10": 5.7, "PBE0-D3(BJ)": 7.55}}, "top": {"distances_Å": {"M–X": 1.81, "M–Y": 2.44, "Y–H": 1.89, "X–H": 1.01}, "Bader_charges": {"M": 3.21, "X": -1.54, "Y": -0.72, "H": 0.66}, "gap_at_Γ_eV": {"r²SCAN+rVV10": 5.74, "PBE0-D3(BJ)": 7.73}}, "products": {"distances_Å": {"M–X": 3.18, "M–Y": 2.06, "Y–H": 2.21, "X–H": 0.97}, "Bader_charges": {"M": 3.19, "X": -1.46, "Y": -0.75, "H": 0.66}, "Y's_neighbours_Å": "Si 2.06", "gap_at_Γ_eV": {"r²SCAN+rVV10": 5.74, "PBE0-D3(BJ)": 7.77}}, "atoms_about_M_at_the_top_Å": "Si(M) 0.00 0.00 0.00; O -0.41 -1.06 1.14; O 1.26 0.91 0.42; O -1.39 0.97 0.14; O(X) -0.20 0.18 -1.79; H(H) 0.46 -0.52 -2.13; Cl(Y) 1.44 -1.68 -1.02; P -2.87 0.53 0.52; Si -1.16 0.99 -2.92; O -0.79 2.57 -2.75; O -2.69 0.66 -2.69; B 0.32 -4.33 -0.18; O -0.65 0.36 -4.28", "rates": {"25 °C": {"log10_prefactor_per_s": 11.3, "log10_rate_once_there_per_s": -11.1, "log10_rate_at_1_bar_per_s": -11.1, "its_range_over_the_methods": [-13.9, -9.3], "free_energy_of_reaction_eV": 1.09}, "400 °C": {"log10_prefactor_per_s": 11.7, "log10_rate_once_there_per_s": 1.8, "log10_rate_at_1_bar_per_s": -1.3, "its_range_over_the_methods": [-3.4, -1.1], "free_energy_of_reaction_eV": 1.66}, "900 °C": {"log10_prefactor_per_s": 11.8, "log10_rate_once_there_per_s": 6.1, "log10_rate_at_1_bar_per_s": 1.5, "its_range_over_the_methods": [0.2, 1.6], "free_energy_of_reaction_eV": 2.39}}}, "doubts": ["Some of these results are doubtful; see the notes after them."], "notes_on_the_results": {"doubts": ["The path's stretches weren't all joined by saddles' own descents, so it may have a further hump."]}}, {"cell": 3, "atoms_M_and_X": [4, 50], "chosen_for": "a low top", "no_result": "r²SCAN+rVV10 gave no result here. The products fell back."}, {"cell": 3, "atoms_M_and_X": [8, 73], "chosen_for": "low products", "outcome": "The path has one saddle. The barrier counts from another minimum of the molecule's, which lies 0.05 eV under the path's start. With the rest of the film held, the reacting atoms have no unstable vibration at the top, so their softest stands in for it, and any rate is rougher.", "over_the_free_gas_and_the_bare_film_eV": {"before the top": {"r²SCAN+rVV10": -0.42, "r²SCAN": -0.14, "rev-vdW-DF2": -0.3, "PBE0-D3(BJ)": -0.38}, "top": {"r²SCAN+rVV10": 1.48, "r²SCAN": 1.78, "rev-vdW-DF2": 1.42, "PBE0-D3(BJ)": 1.56}, "products": {"r²SCAN+rVV10": -0.3, "r²SCAN": -0.01, "rev-vdW-DF2": -0.14, "PBE0-D3(BJ)": -0.27}}, "barrier_eV": {"r²SCAN+rVV10": 1.9, "r²SCAN": 1.92, "rev-vdW-DF2": 1.72, "PBE0-D3(BJ)": 1.94}, "r²SCAN+rVV10": {"zero-point_energies_to_add_eV": {"before the top": 0.06, "top": 0.11, "products": 0.16}, "bare_film": {"M's_neighbours_Å": "O 1.60, O 1.60, O 1.61, O 1.63", "X's_neighbours_Å": "B 1.37, Si 1.60", "angles_at_X_from_M_degrees": [140], "distances_Å": {"M–X": 1.6}, "Bader_charges": {"M": 3.28, "X": -1.62}, "gap_at_Γ_eV": {"r²SCAN+rVV10": 5.61, "PBE0-D3(BJ)": 7.63}}, "before the top": {"distances_Å": {"M–X": 1.6, "M–Y": 4.11, "Y–H": 1.31, "X–H": 3.38}, "Bader_charges": {"M": 3.28, "X": -1.63, "Y": -0.39, "H": 0.37}, "Y's_neighbours_Å": "H 1.31", "gap_at_Γ_eV": {"r²SCAN+rVV10": 5.69, "PBE0-D3(BJ)": 7.72}}, "top": {"distances_Å": {"M–X": 1.87, "M–Y": 2.46, "Y–H": 1.88, "X–H": 1.01}, "Bader_charges": {"M": 3.2, "X": -1.51, "Y": -0.7, "H": 0.65}, "gap_at_Γ_eV": {"r²SCAN+rVV10": 5.45, "PBE0-D3(BJ)": 7.25}}, "products": {"distances_Å": {"M–X": 4.87, "M–Y": 2.02, "Y–H": 3.76, "X–H": 0.99}, "Bader_charges": {"M": 3.21, "X": -1.5, "Y": -0.74, "H": 0.67}, "Y's_neighbours_Å": "Si 2.02", "gap_at_Γ_eV": {"r²SCAN+rVV10": 5.67, "PBE0-D3(BJ)": 7.71}}, "atoms_about_M_at_the_top_Å": "Si(M) 0.00 0.00 0.00; O -1.39 0.77 0.39; O 0.58 -0.30 1.50; O 1.07 1.00 -0.73; O(X) 0.75 -1.59 -0.63; H(H) 0.01 -1.84 -1.26; Cl(Y) -1.24 -0.66 -2.02; B 1.96 -1.50 -1.45; O 1.81 -1.37 -2.78; O 3.12 -1.64 -0.78; O -3.64 0.83 -1.18; O 0.05 -4.36 -0.09", "rates": {"25 °C": {"log10_prefactor_per_s": 11.1, "log10_rate_once_there_per_s": -21.0, "log10_rate_at_1_bar_per_s": -21.8, "its_range_over_the_methods": [-26.8, -20.7], "free_energy_of_reaction_eV": 0.3}, "400 °C": {"log10_prefactor_per_s": 11.6, "log10_rate_once_there_per_s": -2.7, "log10_rate_at_1_bar_per_s": -6.9, "its_range_over_the_methods": [-9.1, -6.4], "free_energy_of_reaction_eV": 0.89}, "900 °C": {"log10_prefactor_per_s": 11.7, "log10_rate_once_there_per_s": 3.5, "log10_rate_at_1_bar_per_s": -1.7, "its_range_over_the_methods": [-3.0, -1.5], "free_energy_of_reaction_eV": 1.66}}}}, {"cell": 3, "atoms_M_and_X": [17, 91], "chosen_for": "being typical", "outcome": "The path has 2 saddles. The barrier counts from another minimum of the molecule's, which lies 0.10 eV under the path's start. With the rest of the film held, the reacting atoms have no unstable vibration at the top, so their softest stands in for it, and any rate is rougher. The products' lowest form is 0.06 eV under the path's own end.", "over_the_free_gas_and_the_bare_film_eV": {"before the top": {"r²SCAN+rVV10": -0.42, "r²SCAN": -0.14, "rev-vdW-DF2": -0.3, "PBE0-D3(BJ)": -0.38}, "top": {"r²SCAN+rVV10": 1.51, "r²SCAN": 1.81, "rev-vdW-DF2": 1.54, "PBE0-D3(BJ)": 1.56}, "products": {"r²SCAN+rVV10": 1.17, "r²SCAN": 1.49, "rev-vdW-DF2": 1.23, "PBE0-D3(BJ)": 1.26}}, "barrier_eV": {"r²SCAN+rVV10": 1.93, "r²SCAN": 1.96, "rev-vdW-DF2": 1.83, "PBE0-D3(BJ)": 1.94}, "r²SCAN+rVV10": {"zero-point_energies_to_add_eV": {"before the top": 0.06, "top": 0.13, "products": 0.14}, "each_step's_start,_saddle_and_end_over_the_path's_start,_at_the_search's_settings,_eV": [[0.0, 1.85, 1.81], [1.81, 1.83, 1.59]], "bare_film": {"M's_neighbours_Å": "O 1.61, O 1.61, O 1.61, O 1.61", "X's_neighbours_Å": "Si 1.61, Si 1.61", "angles_at_X_from_M_degrees": [147], "distances_Å": {"M–X": 1.61}, "Bader_charges": {"M": 3.27, "X": -1.64}, "gap_at_Γ_eV": {"r²SCAN+rVV10": 5.61, "PBE0-D3(BJ)": 7.63}}, "before the top": {"distances_Å": {"M–X": 1.61, "M–Y": 4.15, "Y–H": 1.31, "X–H": 5.65}, "Bader_charges": {"M": 3.27, "X": -1.64, "Y": -0.39, "H": 0.37}, "Y's_neighbours_Å": "H 1.31", "gap_at_Γ_eV": {"r²SCAN+rVV10": 5.68, "PBE0-D3(BJ)": 7.72}}, "top": {"distances_Å": {"M–X": 1.89, "M–Y": 2.23, "Y–H": 2.3, "X–H": 0.98}, "Bader_charges": {"M": 3.22, "X": -1.52, "Y": -0.75, "H": 0.67}, "gap_at_Γ_eV": {"r²SCAN+rVV10": 5.48, "PBE0-D3(BJ)": 7.35}}, "products": {"distances_Å": {"M–X": 3.5, "M–Y": 2.01, "Y–H": 3.22, "X–H": 0.96}, "Bader_charges": {"M": 3.2, "X": -1.46, "Y": -0.75, "H": 0.65}, "Y's_neighbours_Å": "Si 2.01", "gap_at_Γ_eV": {"r²SCAN+rVV10": 5.56, "PBE0-D3(BJ)": 7.58}}, "atoms_about_M_at_the_top_Å": "Si(M) 0.00 0.00 0.00; O -1.36 -0.67 -0.56; O 1.04 -0.90 0.89; O -0.75 0.88 1.19; O(X) 0.84 1.63 -0.44; Cl(Y) 0.96 -0.58 -1.92; H(H) 1.67 1.35 -0.88; Si 2.61 -1.20 0.83; O 3.27 0.24 0.35; Si 0.37 3.14 -1.05; O -0.72 3.81 -0.11; O -0.20 2.96 -2.52; O 1.80 3.86 -1.06; O 3.83 -0.50 -2.41; O 3.10 1.95 -3.06", "rates": {"25 °C": {"log10_prefactor_per_s": 10.7, "log10_rate_once_there_per_s": -21.8, "log10_rate_at_1_bar_per_s": -22.6, "its_range_over_the_methods": [-27.8, -22.6], "free_energy_of_reaction_eV": 1.75}, "400 °C": {"log10_prefactor_per_s": 11.3, "log10_rate_once_there_per_s": -3.1, "log10_rate_at_1_bar_per_s": -7.3, "its_range_over_the_methods": [-9.6, -7.3], "free_energy_of_reaction_eV": 2.33}, "900 °C": {"log10_prefactor_per_s": 11.5, "log10_rate_once_there_per_s": 3.2, "log10_rate_at_1_bar_per_s": -2.0, "its_range_over_the_methods": [-3.3, -2.0], "free_energy_of_reaction_eV": 3.06}}}}, {"cell": 3, "atoms_M_and_X": [17, 105], "chosen_for": "being typical", "outcome": "The path has one saddle.", "over_the_free_gas_and_the_bare_film_eV": {"before the top": {"r²SCAN+rVV10": -0.39, "r²SCAN": -0.12, "rev-vdW-DF2": -0.33, "PBE0-D3(BJ)": -0.35}, "top": {"r²SCAN+rVV10": 1.56, "r²SCAN": 1.86, "rev-vdW-DF2": 1.6, "PBE0-D3(BJ)": 1.61}, "products": {"r²SCAN+rVV10": 0.9, "r²SCAN": 1.21, "rev-vdW-DF2": 0.98, "PBE0-D3(BJ)": 0.93}}, "barrier_eV": {"r²SCAN+rVV10": 1.95, "r²SCAN": 1.97, "rev-vdW-DF2": 1.93, "PBE0-D3(BJ)": 1.96}, "r²SCAN+rVV10": {"zero-point_energies_to_add_eV": {"before the top": 0.05, "top": 0.1, "products": 0.13}, "top's_imaginary_wavenumber_with_the_rest_of_the_film_held_per_cm": 38, "bare_film": {"M's_neighbours_Å": "O 1.61, O 1.61, O 1.61, O 1.61", "X's_neighbours_Å": "Si 1.60, Si 1.61", "angles_at_X_from_M_degrees": [150], "distances_Å": {"M–X": 1.61}, "Bader_charges": {"M": 3.27, "X": -1.63}, "gap_at_Γ_eV": {"r²SCAN+rVV10": 5.61, "PBE0-D3(BJ)": 7.63}}, "before the top": {"distances_Å": {"M–X": 1.61, "M–Y": 4.23, "Y–H": 1.29, "X–H": 3.23}, "Bader_charges": {"M": 3.27, "X": -1.63, "Y": -0.35, "H": 0.35}, "Y's_neighbours_Å": "H 1.29", "gap_at_Γ_eV": {"r²SCAN+rVV10": 5.63, "PBE0-D3(BJ)": 7.66}}, "top": {"distances_Å": {"M–X": 1.82, "M–Y": 2.42, "Y–H": 1.86, "X–H": 1.03}, "Bader_charges": {"M": 3.23, "X": -1.53, "Y": -0.71, "H": 0.66}, "gap_at_Γ_eV": {"r²SCAN+rVV10": 5.41, "PBE0-D3(BJ)": 7.25}}, "products": {"distances_Å": {"M–X": 3.37, "M–Y": 2.02, "Y–H": 2.76, "X–H": 0.96}, "Bader_charges": {"M": 3.21, "X": -1.45, "Y": -0.75, "H": 0.65}, "Y's_neighbours_Å": "Si 2.02", "gap_at_Γ_eV": {"r²SCAN+rVV10": 5.53, "PBE0-D3(BJ)": 7.55}}, "atoms_about_M_at_the_top_Å": "Si(M) 0.00 0.00 0.00; O -1.49 -0.51 -0.31; O 0.49 1.36 -0.72; O -0.15 0.53 1.55; O(X) 1.08 -1.34 0.59; H(H) 0.99 -1.91 -0.25; Cl(Y) 0.68 -1.25 -1.96; Si 2.75 -1.30 0.88; O 3.20 0.20 0.46; O -1.65 -3.07 0.40; O 3.27 -2.41 -0.13; O 3.00 -1.64 2.40; O -1.65 -1.47 -3.71", "rates": {"25 °C": {"log10_prefactor_per_s": 10.8, "log10_rate_once_there_per_s": -22.1, "log10_rate_at_1_bar_per_s": -23.1, "its_range_over_the_methods": [-28.1, -23.1], "free_energy_of_reaction_eV": 1.47}, "400 °C": {"log10_prefactor_per_s": 11.1, "log10_rate_once_there_per_s": -3.5, "log10_rate_at_1_bar_per_s": -7.5, "its_range_over_the_methods": [-9.8, -7.5], "free_energy_of_reaction_eV": 2.03}, "900 °C": {"log10_prefactor_per_s": 11.2, "log10_rate_once_there_per_s": 2.8, "log10_rate_at_1_bar_per_s": -2.2, "its_range_over_the_methods": [-3.4, -2.2], "free_energy_of_reaction_eV": 2.75}}}}, {"cell": 3, "atoms_M_and_X": [24, 65], "chosen_for": "a low top", "outcome": "The path has 2 saddles. M and X stay bonded in the products.", "over_the_free_gas_and_the_bare_film_eV": {"before the top": {"r²SCAN+rVV10": -0.02, "r²SCAN": 0.3, "rev-vdW-DF2": 0.07, "PBE0-D3(BJ)": 0.08}, "top": {"r²SCAN+rVV10": 0.96, "r²SCAN": 1.29, "rev-vdW-DF2": 1.08, "PBE0-D3(BJ)": 1.06}, "products": {"r²SCAN+rVV10": 0.52, "r²SCAN": 0.85, "rev-vdW-DF2": 0.59, "PBE0-D3(BJ)": 0.6}}, "barrier_eV": {"r²SCAN+rVV10": 0.98, "r²SCAN": 0.99, "rev-vdW-DF2": 1.01, "PBE0-D3(BJ)": 0.98}, "r²SCAN+rVV10": {"zero-point_energies_to_add_eV": {"before the top": 0.07, "top": 0.12, "products": 0.07}, "top's_imaginary_wavenumber_with_the_rest_of_the_film_held_per_cm": 432, "each_step's_start,_saddle_and_end_over_the_path's_start,_at_the_search's_settings,_eV": [[0.0, 0.99, -0.23], [-0.23, 0.53, 0.53]], "bare_film": {"M's_neighbours_Å": "O 1.61, O 1.61, O 1.61, O 1.62", "X's_neighbours_Å": "Si 1.60, Si 1.61", "angles_at_X_from_M_degrees": [140], "distances_Å": {"M–X": 1.61}, "Bader_charges": {"M": 3.28, "X": -1.62}, "gap_at_Γ_eV": {"r²SCAN+rVV10": 5.61, "PBE0-D3(BJ)": 7.63}}, "before the top": {"distances_Å": {"M–X": 1.61, "M–Y": 3.35, "Y–H": 1.31, "X–H": 3.05}, "Bader_charges": {"M": 3.28, "X": -1.62, "Y": -0.39, "H": 0.38}, "Y's_neighbours_Å": "H 1.31", "gap_at_Γ_eV": {"r²SCAN+rVV10": 5.71, "PBE0-D3(BJ)": 7.72}}, "top": {"distances_Å": {"M–X": 1.75, "M–Y": 3.17, "Y–H": 2.38, "X–H": 1.0}, "Bader_charges": {"M": 3.26, "X": -1.54, "Y": -0.72, "H": 0.7}, "gap_at_Γ_eV": {"r²SCAN+rVV10": 4.92, "PBE0-D3(BJ)": 6.72}}, "products": {"distances_Å": {"M–X": 1.76, "M–Y": 2.41, "Y–H": 3.64, "X–H": 1.1}, "Bader_charges": {"M": 3.22, "X": -1.57, "Y": -0.76, "H": 0.7}, "Y's_neighbours_Å": "Si 2.41", "gap_at_Γ_eV": {"r²SCAN+rVV10": 4.89, "PBE0-D3(BJ)": 6.68}}, "atoms_about_M_at_the_top_Å": "Si(M) 0.00 0.00 0.00; O -0.80 1.33 0.34; O -0.97 -1.27 0.05; O 1.37 -0.16 0.81; O(X) 0.49 0.04 -1.68; H(H) 0.14 0.88 -2.07; B -0.58 2.74 0.28; Cl(Y) 1.21 2.74 -1.04; Si 1.75 -0.59 -2.65; O -0.20 3.37 1.47; O 3.16 -0.59 -1.88; O -2.15 1.40 -2.71; O -1.53 3.44 -0.46; O -1.48 -1.36 -3.26; O 1.33 -2.02 -3.20; O 1.83 0.52 -3.80", "rates": {"25 °C": {"log10_prefactor_per_s": 11.6, "log10_rate_once_there_per_s": -5.0, "log10_rate_at_1_bar_per_s": -13.1, "its_range_over_the_methods": [-18.7, -13.1], "free_energy_of_reaction_eV": 1.03}, "400 °C": {"log10_prefactor_per_s": 12.2, "log10_rate_once_there_per_s": 4.8, "log10_rate_at_1_bar_per_s": -2.9, "its_range_over_the_methods": [-5.4, -2.9], "free_energy_of_reaction_eV": 1.63}, "900 °C": {"log10_prefactor_per_s": 12.3, "log10_rate_once_there_per_s": 8.1, "log10_rate_at_1_bar_per_s": 0.6, "its_range_over_the_methods": [-0.8, 0.6], "free_energy_of_reaction_eV": 2.39}}}}, {"cell": 3, "atoms_M_and_X": [27, 95], "chosen_for": "being typical", "outcome": "The path has one saddle. The barrier counts from another minimum of the molecule's, which lies 1.12 eV under the path's start. With the rest of the film held, the reacting atoms have no unstable vibration at the top, so their softest stands in for it, and any rate is rougher. M and X stay bonded in the products.", "over_the_free_gas_and_the_bare_film_eV": {"before the top": {"r²SCAN+rVV10": -0.46, "r²SCAN": -0.16, "rev-vdW-DF2": -0.35, "PBE0-D3(BJ)": -0.39}, "top": {"r²SCAN+rVV10": 1.54, "r²SCAN": 1.85, "rev-vdW-DF2": 1.61, "PBE0-D3(BJ)": 1.61}, "products": {"r²SCAN+rVV10": 1.21, "r²SCAN": 1.52, "rev-vdW-DF2": 1.2, "PBE0-D3(BJ)": 1.27}}, "barrier_eV": {"r²SCAN+rVV10": 2.0, "r²SCAN": 2.0, "rev-vdW-DF2": 1.97, "PBE0-D3(BJ)": 2.0}, "r²SCAN+rVV10": {"zero-point_energies_to_add_eV": {"before the top": 0.06, "top": 0.06, "products": 0.1}, "bare_film": {"M's_neighbours_Å": "O 1.60, O 1.62, O 1.62, O 1.63", "X's_neighbours_Å": "Si 1.60, Si 1.62", "angles_at_X_from_M_degrees": [138], "distances_Å": {"M–X": 1.6}, "Bader_charges": {"M": 3.26, "X": -1.63}, "gap_at_Γ_eV": {"r²SCAN+rVV10": 5.61, "PBE0-D3(BJ)": 7.63}}, "before the top": {"distances_Å": {"M–X": 1.6, "M–Y": 4.68, "Y–H": 1.3, "X–H": 4.62}, "Bader_charges": {"M": 3.26, "X": -1.63, "Y": -0.36, "H": 0.36}, "Y's_neighbours_Å": "H 1.30", "gap_at_Γ_eV": {"r²SCAN+rVV10": 5.61, "PBE0-D3(BJ)": 7.63}}, "top": {"distances_Å": {"M–X": 1.73, "M–Y": 2.56, "Y–H": 1.78, "X–H": 1.06}, "Bader_charges": {"M": 3.24, "X": -1.57, "Y": -0.69, "H": 0.66}, "gap_at_Γ_eV": {"r²SCAN+rVV10": 4.67, "PBE0-D3(BJ)": 6.49}}, "products": {"distances_Å": {"M–X": 1.81, "M–Y": 2.19, "Y–H": 2.45, "X–H": 1.08}, "Bader_charges": {"M": 3.21, "X": -1.56, "Y": -0.75, "H": 0.69}, "Y's_neighbours_Å": "Si 2.19", "gap_at_Γ_eV": {"r²SCAN+rVV10": 4.87, "PBE0-D3(BJ)": 6.74}}, "atoms_about_M_at_the_top_Å": "Si(M) 0.00 0.00 0.00; O -0.08 0.10 1.60; O 1.51 -0.14 -0.56; O -0.48 1.53 -0.41; O(X) -1.14 -0.84 -0.99; H(H) -0.97 -1.83 -0.65; Cl(Y) -0.15 -2.43 0.81; Si -1.02 0.83 2.67; Si -1.34 2.64 0.41; Si -2.35 -0.52 -2.14; O -3.03 0.84 -1.68; O -0.22 -3.22 -2.12; O -1.61 -0.45 -3.55; O -3.31 -1.79 -2.02; O 1.42 -4.42 -0.58; O 2.38 -3.61 1.77; O -1.07 -5.14 1.32", "rates": {"25 °C": {"log10_prefactor_per_s": 12.1, "log10_rate_once_there_per_s": -21.7, "log10_rate_at_1_bar_per_s": -22.1, "its_range_over_the_methods": [-27.1, -22.1], "free_energy_of_reaction_eV": 1.75}, "400 °C": {"log10_prefactor_per_s": 12.0, "log10_rate_once_there_per_s": -3.0, "log10_rate_at_1_bar_per_s": -7.0, "its_range_over_the_methods": [-9.3, -7.0], "free_energy_of_reaction_eV": 2.36}, "900 °C": {"log10_prefactor_per_s": 11.9, "log10_rate_once_there_per_s": 3.3, "log10_rate_at_1_bar_per_s": -1.8, "its_range_over_the_methods": [-3.1, -1.8], "free_energy_of_reaction_eV": 3.14}}}}], "run_times": ["r²SCAN+rVV10 relaxation of the film alone, in VASP, 3 runs (113 atoms): 338 to 734 s each on 16 vCPUs (AMD EPYC, Intel Xeon).", "a search for the reaction's paths with the learned potential PET-MAD and D3(BJ), 3 runs (115 atoms): 4,074 to 6,774 s each on 8 vCPUs (AMD EPYC).", "r²SCAN+rVV10 search for the saddle and its two sides, in VASP, with the learned potential PET-MAD choosing the steps, 7 runs (115 atoms): 1,716 to 11,089 s each on 16 vCPUs (AMD EPYC, Intel Xeon).", "r²SCAN+rVV10 relaxation of the products, in VASP, with the learned potential PET-MAD choosing the steps, 7 runs (115 atoms): 195 to 751 s each on 16 vCPUs (AMD EPYC, Intel Xeon).", "single points in r²SCAN+rVV10, then rev-vdW-DF2, then r²SCAN, then PBE0-D3(BJ), in VASP, 21 runs (2 to 115 atoms): 176 to 1,754 s each on 16 vCPUs (AMD EPYC, Intel Xeon).", "r²SCAN+rVV10 vibrations of the reacting atoms, by finite differences, in VASP, 24 runs (113 to 115 atoms): 701 to 1,784 s each on 16 vCPUs (AMD EPYC, Intel Xeon).", "r²SCAN+rVV10 single points with no spin, opposed spins and as a triplet, in VASP, 12 runs (115 atoms): 630 to 7,015 s each on 16 vCPUs (AMD EPYC, Intel Xeon).", "r²SCAN+rVV10 relaxation of the film once the gas is taken out, in VASP, with the learned potential PET-MAD choosing the steps, 6 runs (113 atoms): 216 to 406 s each on 16 vCPUs (AMD EPYC).", "r²SCAN+rVV10 relaxation and vibrations of the free gas, in VASP (2 atoms): 303 s on 16 vCPUs (Intel Xeon)."]}